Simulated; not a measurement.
{"formula": "BaNiSn", "space_group": "C2/m", "property": "band gap", "method": {"name": "HSE06, without phonons or spin–orbit coupling", "program": "dft", "known_error": "In our tests HSE06 closed several narrow gaps, of up to 0.3 eV, and an optical one of 0.75 eV. A zero can also be false where the real crystal has a lower symmetry."}, "caution": "The crystal's structure or ground state is in some doubt; see the notes after the results.", "structure": {"cell": {"a": 6.474, "b": 6.619, "c": 7.687, "beta": 95.48}, "sites": [["Ba", "4i", 0.2502, 0, 0.3178], ["Ni", "4g", 0, 0.1952, 0], ["Sn", "4i", 0.2835, 0, 0.8561]], "relaxed_in": "r²SCAN+rVV10", "starting_structure": "a calculated one from the Alexandria database"}, "values": {"band_gap_eV": 0.0, "band_gap_with_spin_orbit_eV": null}, "ground_state": {"method": "r²SCAN+rVV10", "program": "dft", "energy_above_hull_meV_per_atom": 140, "band_gap_eV": 0.0, "band_gap_with_spin_orbit_eV": 0.0, "magnetic_order": "none"}, "notes_on_the_results": {"notes": ["HSE06 with spin–orbit coupling wasn't run, since so plain a metal would have no gap with it either.", "The remaining notes are on the crystal's structure and ground state.", "Another structure of this formula, one built by analogy with a form of BaNiGe, in space group Pnma, lies 55 meV per atom below the crystal."]}, "run_times": {"this_property": ["HSE06 single point with band energies (6 atoms, 108 k-points, bands at 12 k-points): 27 s on 16 vCPUs (Intel Xeon)."]}}